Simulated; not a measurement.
{"series": "AlBr3* → AlBr2* + Br*, on the clean faces of conductors", "what_changes": "the face", "about": "These values are gathered from the members' own records, and the series may have further members that aren't given here. A pair of members is compared in the methods that have both. The methods disagree on it if two put it in opposite orders, each by more than any stated margin, and it's otherwise too close to tell if one is within that margin. Signs are counted likewise. A percentage is null where the mean size is within the margin. Agreement between methods doesn't show that they're right.", "quantities": [{"quantity": "the reaction's energy, in eV", "methods_and_checks": ["Plane-wave PAW DFT. rev-vdW-DF2 made the structures and vibrations, from starts that learned potentials proposed, and r²SCAN+rVV10, optB88-vdW and RPBE are single points on those structures. optB88-vdW is close kin to rev-vdW-DF2, so their agreement shows little, and RPBE has no dispersion, so it binds large fragments too weakly. A star marks what is adsorbed. Each fragment is alone in its cell on a clean face, where a film that grows is crowded and rough. Energies are electronic, with no zero-point energy unless they say so. Against 9 binding energies of H, O and small molecules on Ru, Rh and Ir, derived from measurements, the mean absolute error was 0.33 eV (29% of the mean size) in rev-vdW-DF2, 0.49 (43%) in r²SCAN+rVV10, 0.33 (29%) in optB88-vdW and 0.29 (25%) in RPBE. In rev-vdW-DF2, all of them were too strong. RPBE's error is mostly that of NH₃ and two alkanes, which it binds too weakly or not at all. In rev-vdW-DF2, 7 differences between them of over 0.2 eV (0.61 on average) were 25% off, and 100% had the right sign. So rev-vdW-DF2 missed our pass mark (0.2 eV and 25%, with differences under 50% off and 85% right in sign). Trends between faces are barely tested. No measured case had a halogen, a precursor or a large ligand, or was on Mo or a compound. In all 26 whole reactions that were checked against tabulated enthalpies (of metal halides, carbonyls and RuO₄), all four methods put the way from the gaseous precursor to the film too far uphill, by a mean 1.6 to 1.9 eV a molecule (47% to 57% of the mean size). Their spread doesn't show this error, and how it's shared among the steps is unknown."], "members": [{"member": "Al₃Sc(111)", "rev-vdW-DF2": -0.21, "r²SCAN+rVV10": -0.23, "optB88-vdW": -0.19, "RPBE": -0.23}, {"member": "Al₃Ta(110)", "rev-vdW-DF2": 0.33, "r²SCAN+rVV10": 0.38, "optB88-vdW": 0.33, "RPBE": 0.22}, {"member": "Al₃Ti(110)", "rev-vdW-DF2": 0.06, "r²SCAN+rVV10": 0.07, "optB88-vdW": 0.08, "RPBE": -0.01}, {"member": "D0₂₃-ZrAl₃(110)", "rev-vdW-DF2": -0.12, "r²SCAN+rVV10": -0.1, "optB88-vdW": -0.11, "RPBE": -0.21}, {"member": "Mo(111)", "rev-vdW-DF2": -0.39, "r²SCAN+rVV10": -0.44, "optB88-vdW": -0.39, "RPBE": -0.36}, {"member": "W(110)", "note": "AlBr3* has a pose 0.30 eV lower in rev-vdW-DF2 that counts as broken, though its Al–Br distance is only 3.24 Å, so its energy depends on where a bond is taken to end. AlBr2* is 0.36 eV higher in rev-vdW-DF2 in the lowest pose found with no bond past the usual limit.", "rev-vdW-DF2": -0.77, "r²SCAN+rVV10": -0.84, "optB88-vdW": -0.67, "RPBE": -0.78}, {"member": "γ-TiAl(110)", "rev-vdW-DF2": 0.03, "r²SCAN+rVV10": 0.06, "optB88-vdW": 0.03, "RPBE": -0.03}], "agreement": {"margin": 0.05, "all methods but RPBE": {"on_each_member's_sign": {"agree": 6, "disagree": 0, "too_close_to_tell": 1}, "on_each_pair's_order": {"agree": 20, "disagree": 0, "too_close_to_tell": 1}}, "all methods": {"on_each_member's_sign": {"agree": 5, "disagree": 0, "too_close_to_tell": 2}, "on_each_pair's_order": {"agree": 19, "disagree": 0, "too_close_to_tell": 2}}, "r²SCAN+rVV10 against rev-vdW-DF2": {"on_each_member's_sign": {"agree": 6, "disagree": 0, "too_close_to_tell": 1}, "on_each_pair's_order": {"agree": 20, "disagree": 0, "too_close_to_tell": 1}, "mean_difference": -0.00429, "mean_absolute_difference_as_percent_of_the_mean_size": 13.1, "mean_absolute_difference_in_changes_between_members_as_percent_of_their_mean_size": 12.6}, "optB88-vdW against rev-vdW-DF2": {"on_each_member's_sign": {"agree": 6, "disagree": 0, "too_close_to_tell": 1}, "on_each_pair's_order": {"agree": 20, "disagree": 0, "too_close_to_tell": 1}, "mean_difference": 0.0214, "mean_absolute_difference_as_percent_of_the_mean_size": 7.9, "mean_absolute_difference_in_changes_between_members_as_percent_of_their_mean_size": 8.1}, "RPBE against rev-vdW-DF2": {"on_each_member's_sign": {"agree": 5, "disagree": 0, "too_close_to_tell": 2}, "on_each_pair's_order": {"agree": 19, "disagree": 0, "too_close_to_tell": 2}, "mean_difference": -0.0471, "mean_absolute_difference_as_percent_of_the_mean_size": 20.4, "mean_absolute_difference_in_changes_between_members_as_percent_of_their_mean_size": 14.2}}}, {"quantity": "the barrier, as the rise from the reactants to the highest of them, the top and the products, in eV", "methods_and_checks": ["Plane-wave PAW DFT. rev-vdW-DF2 made the structures and vibrations, from starts that learned potentials proposed, and r²SCAN+rVV10, optB88-vdW and RPBE are single points on those structures. optB88-vdW is close kin to rev-vdW-DF2, so their agreement shows little, and RPBE has no dispersion, so it binds large fragments too weakly. A star marks what is adsorbed. Each fragment is alone in its cell on a clean face, where a film that grows is crowded and rough. Energies are electronic, with no zero-point energy unless they say so. Against 15 barriers of small molecules on Ru, Rh, Ir and NiAl, derived from measurements (three are those of functionals that match molecular beams, one of them RPBE), the mean absolute error was 0.41 eV (46% of the mean size) in rev-vdW-DF2, 0.50 (55%) in r²SCAN+rVV10, 0.35 (39%) in optB88-vdW and 0.16 (18%) in RPBE. On average rev-vdW-DF2 put the 7 from the gas 0.56 eV (77%) too low, the 5 splittings on the surface 0.29 eV (31%) too low and the 3 recombinations 0.28 eV (22%) too high. In rev-vdW-DF2, 29 differences between them of over 0.2 eV (0.87 on average) were 58% off, and 86% had the right sign. So rev-vdW-DF2 missed our pass mark (0.2 eV and 25%, with differences under 50% off and 85% right in sign). RPBE met it. Trends between faces are barely tested. No measured case had a halogen, a precursor or a large ligand, or was on Mo or a silicide. In all 26 whole reactions that were checked against tabulated enthalpies (of metal halides, carbonyls and RuO₄), all four methods put the way from the gaseous precursor to the film too far uphill, by a mean 1.6 to 1.9 eV a molecule (47% to 57% of the mean size). Their spread doesn't show this error, and how it's shared among the steps is unknown."], "members": [{"member": "Al₃Sc(111)", "rev-vdW-DF2": 0.08, "r²SCAN+rVV10": 0.12, "optB88-vdW": 0.1, "RPBE": 0.12}, {"member": "Al₃Ta(110)", "rev-vdW-DF2": 0.4, "r²SCAN+rVV10": 0.46, "optB88-vdW": 0.37, "RPBE": 0.28}, {"member": "Al₃Ti(110)", "rev-vdW-DF2": 0.09, "r²SCAN+rVV10": 0.12, "optB88-vdW": 0.11, "RPBE": 0.11}, {"member": "D0₂₃-ZrAl₃(110)", "rev-vdW-DF2": 0.02, "r²SCAN+rVV10": 0.04, "optB88-vdW": 0.02, "RPBE": 0.01}, {"member": "Mo(111)", "rev-vdW-DF2": 0.18, "r²SCAN+rVV10": 0.22, "optB88-vdW": 0.15, "RPBE": 0.14}, {"member": "W(110)", "note": "AlBr3* has a pose 0.30 eV lower in rev-vdW-DF2 that counts as broken, though its Al–Br distance is only 3.24 Å, so its energy depends on where a bond is taken to end. AlBr2* is 0.36 eV higher in rev-vdW-DF2 in the lowest pose found with no bond past the usual limit.", "rev-vdW-DF2": 0.0, "r²SCAN+rVV10": 0.01, "optB88-vdW": 0.01, "RPBE": 0.02}, {"member": "γ-TiAl(110)", "rev-vdW-DF2": 0.07, "r²SCAN+rVV10": 0.1, "optB88-vdW": 0.08, "RPBE": 0.09}], "agreement": {"margin": 0.05, "all methods but RPBE": {"on_each_member's_sign": {"agree": 5, "disagree": 0, "too_close_to_tell": 2}, "on_each_pair's_order": {"agree": 14, "disagree": 0, "too_close_to_tell": 7}}, "all methods": {"on_each_member's_sign": {"agree": 5, "disagree": 0, "too_close_to_tell": 2}, "on_each_pair's_order": {"agree": 13, "disagree": 0, "too_close_to_tell": 8}}, "r²SCAN+rVV10 against rev-vdW-DF2": {"on_each_member's_sign": {"agree": 5, "disagree": 0, "too_close_to_tell": 2}, "on_each_pair's_order": {"agree": 16, "disagree": 0, "too_close_to_tell": 5}, "mean_difference": 0.0329, "mean_absolute_difference_as_percent_of_the_mean_size": 27.4, "mean_absolute_difference_in_changes_between_members_as_percent_of_their_mean_size": 13.0}, "optB88-vdW against rev-vdW-DF2": {"on_each_member's_sign": {"agree": 5, "disagree": 0, "too_close_to_tell": 2}, "on_each_pair's_order": {"agree": 14, "disagree": 0, "too_close_to_tell": 7}, "mean_difference": 0.0, "mean_absolute_difference_as_percent_of_the_mean_size": 14.3, "mean_absolute_difference_in_changes_between_members_as_percent_of_their_mean_size": 16.9}, "RPBE against rev-vdW-DF2": {"on_each_member's_sign": {"agree": 5, "disagree": 0, "too_close_to_tell": 2}, "on_each_pair's_order": {"agree": 13, "disagree": 0, "too_close_to_tell": 8}, "mean_difference": -0.01, "mean_absolute_difference_as_percent_of_the_mean_size": 32.1, "mean_absolute_difference_in_changes_between_members_as_percent_of_their_mean_size": 40.9}}}]}